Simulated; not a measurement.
{"formula": "RbInSiTe4", "space_group": "P2_1/m", "property": "electric field gradients and quadrupole couplings", "method": {"name": "r²SCAN+rVV10", "program": "dft", "known_error": "In our tests on 74 crystals, 83 quadrupole couplings of various elements lay typically 10% from the measured ones, and within 25% four times in five, though small ones can be far off."}, "notes": ["The gradients are for atoms at rest. Vzz is the tensor's principal value of largest size. A coupling is the size of eQVzz/h, for the isotope's tabulated quadrupole moment Q (Stone, IAEA, INDC(NDS)-0833, 2021). A site's number counts its element's sites in the structure's order.", "Spin–orbit coupling is left out, which can move the gradients at and beside In and Te. In our tests it moved some heavy elements' by next to nothing, and Bi's in Bi₂Se₃ by over half.", "The remaining notes are on the crystal's structure and ground state.", "Without spin–orbit coupling, a narrow gap in r²SCAN+rVV10 of a compound of Sb, Te, Hg or Tl can be too wide as well as too narrow."], "caution": "Some of these results are doubtful; see the notes after them.", "values": {"sites": {"Rb": {"Vzz_1e21_V_per_m2": 1.57, "asymmetry": 0.21, "isotope": "87Rb", "quadrupole_coupling_size_MHz": 5.06, "highest_NQR_line_MHz": 2.55}, "In": {"Vzz_1e21_V_per_m2": -8.06, "asymmetry": 0.33, "Vzz_axis": "towards a neighbouring Te", "isotope": "115In", "quadrupole_coupling_size_MHz": 150, "highest_NQR_line_MHz": 24.9}, "Si": {"Vzz_1e21_V_per_m2": 0.74, "asymmetry": 0.51}, "Te1": {"Vzz_1e21_V_per_m2": -58.7, "asymmetry": 0.48}, "Te2": {"Vzz_1e21_V_per_m2": -39.8, "asymmetry": 0.85}, "Te3": {"Vzz_1e21_V_per_m2": -47.6, "asymmetry": 0.69}}}, "structure": {"cell": {"a": 6.898, "b": 8.004, "c": 9.644, "beta": 104.06}, "sites": [["Rb", "2e", 0.2299, 0.25, 0.0666], ["In", "2e", 0.3086, 0.25, 0.653], ["Si", "2e", 0.8191, 0.25, 0.6819], ["Te", "2e", 0.5384, 0.25, 0.4533], ["Te", "2e", 0.6516, 0.25, 0.8867], ["Te", "4f", 0.0497, 0.0015, 0.7109]], "relaxed_in": "r²SCAN+rVV10", "starting_structure": "a calculated one from the Alexandria database"}, "ground_state": {"method": "r²SCAN+rVV10", "program": "dft", "energy_above_hull_meV_per_atom": 73, "magnetic_order": "none"}, "notes_on_the_results": {"notes": ["By Löwdin's projections, In's p orbital along the axis of Vzz holds 0.60 electrons, and the two across it 0.55 each on average. These counts move charge from anions to cations, so they compare only between sites with like neighbours, and to about 0.03 electron. In our tests an imbalance of under 0.2 electron followed the gradient poorly.", "Where the asymmetry is near 1, Vzz's sign and axis say little."]}, "run_times": {"this_property": ["r²SCAN+rVV10 single point with electric field gradients (14 atoms, 72 k-points): 14 s on 16 vCPUs (Intel Xeon).", "r²SCAN+rVV10 single point (14 atoms, 72 k-points): 19 s on 16 vCPUs (Intel Xeon).", "Together these used 8.8 vCPU-minutes."]}}